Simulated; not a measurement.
{"formula": "Cs3Tl3SrI8", "space_group": "R-3m", "property": "electric field gradients and quadrupole couplings", "method": {"name": "r²SCAN+rVV10", "program": "dft", "known_error": "In our tests on 74 crystals, 83 quadrupole couplings of various elements lay typically 10% from the measured ones, and within 25% four times in five, though small ones can be far off."}, "notes": ["The gradients are for atoms at rest. Vzz is the tensor's principal value of largest size. A coupling is the size of eQVzz/h, for the isotope's tabulated quadrupole moment Q (Stone, IAEA, INDC(NDS)-0833, 2021). A site's number counts its element's sites in the structure's order.", "Spin–orbit coupling is left out, which can move the gradients at and beside Tl and I. In our tests it moved some heavy elements' by next to nothing, and Bi's in Bi₂Se₃ by over half.", "We haven't compared a gradient at Tl with measurement, so the known error doesn't cover it.", "The remaining notes are on the crystal's structure and ground state.", "Without spin–orbit coupling, the gap in r²SCAN+rVV10 of a halide of Tl or Pb is typically about 10% too narrow.", "With spin–orbit coupling a gap in r²SCAN+rVV10 is usually too narrow, so it needn't be nearer the real one than the gap without."], "structure": {"cell": {"a": 9.993, "c": 26.592}, "sites": [["Cs", "9d", 0.5, 0, 0.5], ["Tl", "9e", 0.5, 0, 0], ["Sr", "3a", 0, 0, 0], ["I", "6c", 0, 0, 0.2587], ["I", "18h", 0.157, 0.843, 0.0702]], "relaxed_in": "r²SCAN+rVV10", "starting_structure": "a calculated one from the Alexandria database"}, "values": {"sites": {"Cs": {"Vzz_1e21_V_per_m2": -5.02, "asymmetry": 0.01, "isotope": "133Cs", "quadrupole_coupling_size_MHz": 0.416, "highest_NQR_line_MHz": 0.089}, "Tl": {"Vzz_1e21_V_per_m2": 2.68, "asymmetry": 0.4}, "Sr": {"Vzz_1e21_V_per_m2": 0.51, "asymmetry": 0.0, "isotope": "87Sr", "quadrupole_coupling_size_MHz": 3.79, "highest_NQR_line_MHz": 0.632}, "I1": {"Vzz_1e21_V_per_m2": 2.11, "asymmetry": 0.0, "Vzz_axis": "along c", "isotope": "127I", "quadrupole_coupling_size_MHz": 35.1, "highest_NQR_line_MHz": 10.5}, "I2": {"Vzz_1e21_V_per_m2": 1.84, "asymmetry": 0.02, "Vzz_axis": "at 62° to its shortest bond (to Sr)", "isotope": "127I", "quadrupole_coupling_size_MHz": 30.6, "highest_NQR_line_MHz": 9.19}}}, "ground_state": {"method": "r²SCAN+rVV10", "program": "dft", "energy_above_hull_meV_per_atom": 47, "magnetic_order": "none"}, "notes_on_the_results": {"notes": ["By Löwdin's projections, I1's p orbital along the axis of Vzz holds 1.76 electrons, and the two across it 1.77 each on average; I2's p orbital along the axis of Vzz holds 1.77 electrons, and the two across it 1.79 each on average. These counts move charge from anions to cations, so they compare only between sites with like neighbours, and to about 0.03 electron. In our tests an imbalance of under 0.2 electron followed the gradient poorly."]}, "run_times": {"this_property": ["r²SCAN+rVV10 single point with electric field gradients (15 atoms, 4×4×4 k-mesh): 71 s on 4 vCPUs (Intel Xeon).", "r²SCAN+rVV10 single point (15 atoms, 4×4×4 k-mesh): 83 s on 4 vCPUs (Intel Xeon).", "Together these used 10 vCPU-minutes."]}}